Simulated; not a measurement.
{"formula": "Cs3CeY2Se6", "space_group": "C2/m", "property": "effective masses", "method": {"name": "r²SCAN+rVV10 without spin–orbit coupling or phonons, as the bare bands' conductivity masses, averaged over each edge's carriers at 300 K", "program": "The DFT code and BoltzTraP2 26.3.1", "known_error": "We have no test on magnets or on bands as narrow as its holes', whose masses depend strongly on the functional, and whose real carriers often hop as small polarons."}, "notes": ["A carrier's mass is the harmonic mean over directions.", "The distance to the next band is the least at one k-point, among the states within 0.1 eV of the edge.", "A density-of-states mass is that of one band with both spins which would hold as many carriers.", "The moments are held in their order, which a real crystal may have lost at 300 K. Another order, even of nearly the same energy, can halve or double a heavy mass.", "Values are capped at 50 mₑ. A heavier mass is only rough, and the interpolation's noise can make it far too light.", "Coordinates of k are in the reciprocal axes of the conventional cell.", "The remaining notes are on the crystal's structure and ground state.", "r²SCAN leaves the 4f electron of trivalent Ce at the Fermi level, which can make an insulator a metal. A partly filled 4f shell has several states in r²SCAN, and a calculation can end in one that is up to 0.1 eV per atom above the lowest.", "Beside the open 4f shell of trivalent Ce, Eu or Yb, the gap in r²SCAN+rVV10 usually opens at the 4f levels, and was 4 to 8 times too narrow in our tests on five oxides.", "r²SCAN+rVV10 can choose the wrong magnetic order, or give one to a crystal that really has none."], "caution": "Some of these results are doubtful; see the notes after them.", "values": {"electron_mass_mₑ": 0.6, "electron_masses_by_direction_mₑ": {"along b": 0.57, "at 3° from a": 0.58, "at 3° from the normal to the ab plane": 0.65}, "electron_density_of_states_mass_mₑ": 0.93, "effective_density_of_conduction_states_at_300_K_per_cm3": 2.2e+19, "conduction_bottom_at": "zone-boundary point k = (0, 1, 0)", "distance_to_the_next_conduction_band_of_its_spin_eV": 0.16, "distance_to_the_conduction_bottom_of_the_other_spin_eV": 0.05, "hole_mass_mₑ": "over 50", "hole_masses_by_direction_mₑ": {"at 6° from a": "over 50", "along b": "over 50", "at 6° from the normal to the ab plane": "over 50"}, "hole_density_of_states_mass_mₑ": 20, "effective_density_of_valence_states_at_300_K_per_cm3": 2.2e+21, "valence_top_at": "zone-boundary point k = (0, 1, 0)", "distance_to_the_next_valence_band_of_its_spin_eV": 1.48, "distance_to_the_valence_top_of_the_other_spin_eV": 1.44}, "structure": {"cell": {"a": 7.412, "b": 12.838, "c": 8.675, "beta": 106.56}, "sites": [["Cs", "2a", 0, 0, 0], ["Cs", "4g", 0, 0.3354, 0], ["Ce", "2d", 0, 0.5, 0.5], ["Y", "4h", 0, 0.1669, 0.5], ["Se", "4i", 0.2199, 0, 0.6876], ["Se", "8j", 0.2343, 0.3287, 0.6887]], "relaxed_in": "r²SCAN+rVV10", "starting_structure": "a calculated one from the Alexandria database"}, "ground_state": {"method": "r²SCAN+rVV10", "program": "dft", "energy_above_hull_meV_per_atom": 3, "magnetic_order": "ferromagnetic", "kind_of_order_is_decided_in_this_method": false}, "notes_on_the_results": {"notes": ["Holes, whose edge lies at the zone-boundary point k = (0, 1, 0): 1800 mₑ at 6° from a, 2000 along b and 3500 at 6° from the normal to the ab plane, with a harmonic mean of 2200. Their density-of-states mass, that of one band with both spins which would hold as many carriers as all their valleys do, is 19.8 mₑ. At the edge's own wavevector, the next band of its spin lies 1.83 eV lower. Among the states within 0.1 eV of the edge, that vertical distance falls to about 1.48 eV. The other spin's edge lies about 1.44 eV lower.", "HSE06 puts the valence top at Γ, so the holes' masses may differ from these.", "The gap of these bands, 0.80 eV, is well under HSE06's, 2.71, so their edges may be other states than the real ones, or have other shapes.", "The conduction band may be cerium's 4f, which r²SCAN misplaces.", "The remaining notes are on the crystal's structure and ground state.", "The magnetic order is undecided, since the lowest states are too close to rank with confidence. The spins lie 7.4 Å or more apart and hardly couple, so they would be paramagnetic at all but the lowest temperatures."]}, "run_times": {"this_property": ["r²SCAN+rVV10 single point with band energies, 5 runs (12 atoms, 100 k-points, spin-polarised): from 1.8 min (bands at 55 k-points) to 4.2 min (bands at 320 k-points) on 16 vCPUs (Intel Xeon), summing to 16 min.", "BoltzTraP2, band interpolation and Boltzmann transport (12 atoms, 10 bands, 520 irreducible k-points): 4 s on 4 vCPUs (AMD EPYC).", "Together these used 4.3 vCPU-hours."]}}